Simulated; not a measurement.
{"formula": "C4H3N3O4", "space_group": "P2_1/c", "property": "spin–orbit splittings at the band edges", "method": {"name": "r²SCAN with spin–orbit coupling", "program": "dft", "known_error": "In our tests on 11 semiconductors with no atom heavier than tellurium, r²SCAN's split-off energies were typically 5% under the measured ones (in Carrier and Wei, arXiv:cond-mat/0403409), while its gaps are usually too narrow, and its spin splittings have had only one test against measurement (Sakano et al., arXiv:1205.3005)."}, "notes": ["The bands, and so the gap, were made self-consistent with spin–orbit coupling, with no atom moved.", "The crystal has an inversion, which with time reversal keeps every level twofold, so no band's spins are split.", "Coordinates of k are in the reciprocal axes of the conventional cell.", "The remaining notes are on the crystal's structure and ground state.", "In a crystal of molecules, the gap in r²SCAN+rVV10 was typically 35 to 45% narrower than by G₀W₀ in our tests."], "structure": {"cell": {"a": 5.792, "b": 9.402, "c": 10.56, "beta": 110.13}, "sites": [["C", "4e", -0.0045, 0.0245, 0.19], ["C", "4e", 0.2338, 0.1022, 0.4217], ["C", "4e", 0.3674, 0.1549, 0.2314], ["C", "4e", 0.407, 0.1644, 0.3665], ["H", "4e", 0.0841, 0.0129, 0.6377], ["H", "4e", 0.1555, 0.0774, 0.0476], ["H", "4e", 0.4941, 0.2007, 0.1877], ["O", "4e", 0.1796, 0.0404, 0.8875], ["O", "4e", 0.2476, 0.1003, 0.5404], ["O", "4e", 0.2456, 0.707, 0.6077], ["O", "4e", 0.3107, 0.7227, 0.9277], ["N", "4e", 0.0339, 0.0394, 0.3243], ["N", "4e", 0.1714, 0.0886, 0.1477], ["N", "4e", 0.3713, 0.7315, 0.0513]], "relaxed_in": "r²SCAN+rVV10", "starting_structure": "a measured one from the Crystallography Open Database"}, "values": {"r²SCAN_gap_without_the_coupling_eV": 2.91, "r²SCAN_gap_with_the_coupling_eV": 2.91, "valence_top_at": "Γ", "conduction_bottom_at": "zone-boundary point k = (0.5, 0, 0)", "valence_spin_splitting_meV": 0, "valence_spin_splitting_coefficient_α_eV_Å": 0, "conduction_spin_splitting_meV": 0, "conduction_spin_splitting_coefficient_α_eV_Å": 0}, "ground_state": {"method": "r²SCAN+rVV10", "program": "dft", "energy_above_hull_meV_per_atom": 334, "magnetic_order": "none"}, "notes_on_the_results": {"notes": ["Without the coupling, neither edge is a threefold level that lies clear of the other bands, so no split-off energy is given.", "The remaining notes are on the crystal's structure and ground state.", "Its volume ends 6% smaller than in the measured structure from which it began. The calculation leaves out thermal and zero-point expansion."]}, "run_times": {"this_property": ["r²SCAN single point, 2 runs (56 atoms): 10 s (20 k-points) and 21 s (72 k-points) on 16 vCPUs (Intel Xeon).", "r²SCAN single point with band energies, 3 runs (56 atoms, 20 k-points): from 22 s (bands at 27 k-points) to 29 s (bands at 56 k-points) on 16 vCPUs (Intel Xeon), summing to 76 s.", "r²SCAN+SOC single point with band energies (56 atoms, 20 k-points, with a search for the band edges over many further k-points): 31 s on 16 vCPUs (Intel Xeon).", "Together these used 37 vCPU-minutes."]}}